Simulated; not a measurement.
{"formula": "YAg3P2S8", "space_group": "C2/c", "property": "band gap", "method": {"name": "HSE06, without phonons or spin–orbit coupling, but for the values that name the coupling", "program": "dft", "known_error": "In our tests on 80 compounds of Cu or Ag, HSE06 missed the measured gap by 0.35 eV on average, and was usually too narrow."}, "notes": ["HSE06's band edges were sought on its k-mesh, at points where the ground state's bands lie at or near their edges, and where its own levels pointed to a narrower gap. So a place that symmetry doesn't fix is usually taken from those bands, and is only rough.", "Coordinates of k are in the reciprocal axes of the conventional cell."], "values": {"band_gap_eV": 3.0, "gap_type": "indirect", "valence_top_at": "zone-boundary point k = (0.5, 0.5, −0.5)", "conduction_bottom_at": "near k = (0.7, 0, −0.44)", "least_direct_gap_eV": 3.06, "least_direct_gap_at": "near k = (0.67, 0, −0.47)", "band_gap_with_spin_orbit_eV": 2.99}, "structure": {"cell": {"a": 17.012, "b": 9.281, "c": 9.454, "beta": 123.32}, "sites": [["Ag", "4e", 0, 0.0681, 0.25], ["Ag", "8f", 0.151, 0.1138, 0.7749], ["Y", "4e", 0, 0.4672, 0.25], ["P", "8f", 0.098, 0.2575, 0.0679], ["S", "8f", 0.0419, 0.3224, 0.5803], ["S", "8f", 0.1251, 0.0527, 0.0235], ["S", "8f", 0.1346, 0.2636, 0.3123], ["S", "8f", 0.1684, 0.4057, 0.0195]], "relaxed_in": "r²SCAN", "starting_structure": "a calculated one from the Materials Project"}, "ground_state": {"method": "r²SCAN", "program": "dft", "energy_above_hull_meV_per_atom": 0, "band_gap_eV": 2.28, "magnetic_order": "none"}, "notes_on_the_results": {"notes": ["The gap with spin–orbit coupling is HSE06's, less the 0.01 eV that the coupling takes from the gap in r²SCAN on this structure."]}, "run_times": {"this_property": ["HSE06 single point with band energies (28 atoms, 16 k-points, bands at 3 k-points): 27 s on 32 vCPUs (AMD EPYC).", "r²SCAN+SOC single point with band energies (28 atoms, 16 k-points, with a search for the band edges over many further k-points): 42 s on 16 vCPUs (AMD EPYC).", "Together these used 26 vCPU-minutes.", "Of these, the runs added for a study of the band edges with spin–orbit coupling (methods run: r²SCAN+SOC) used 11 vCPU-minutes.", "A calculation may also rest on runs that weren't added for it."]}}